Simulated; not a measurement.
{"formula": "Ta5RuRh4", "space_group": "P4/mmm", "property": "electric field gradients and quadrupole couplings", "method": {"name": "r²SCAN", "program": "dft", "known_error": "In our tests on 74 crystals, 83 quadrupole couplings of various elements lay typically 10% from the measured ones, and within 25% four times in five, though small ones can be far off."}, "notes": ["The gradients are for atoms at rest. Vzz is the tensor's principal value of largest size. A coupling is the size of eQVzz/h, for the isotope's tabulated quadrupole moment Q (Stone, IAEA, INDC(NDS)-0833, 2021). A site's number counts its element's sites in the structure's order.", "Spin–orbit coupling is left out, which can move the gradients at and beside Ta. In our tests it moved some heavy elements' by next to nothing, and Bi's in Bi₂Se₃ by over half."], "values": {"sites": {"Ta1": {"Vzz_1e21_V_per_m2": 1.43, "asymmetry": 0.0, "isotope": "181Ta", "quadrupole_coupling_size_MHz": 109, "highest_NQR_line_MHz": 23.4}, "Ta2": {"Vzz_1e21_V_per_m2": 0.9, "asymmetry": 0.0, "isotope": "181Ta", "quadrupole_coupling_size_MHz": 68.6, "highest_NQR_line_MHz": 14.7}, "Ta3": {"Vzz_1e21_V_per_m2": 1.86, "asymmetry": 0.0, "isotope": "181Ta", "quadrupole_coupling_size_MHz": 143, "highest_NQR_line_MHz": 30.5}, "Ru": {"Vzz_1e21_V_per_m2": 6.72, "asymmetry": 0.0, "Vzz_axis": "along c", "isotope": "101Ru", "quadrupole_coupling_size_MHz": 74.7, "highest_NQR_line_MHz": 22.4}, "Rh1": {"Vzz_1e21_V_per_m2": null}, "Rh2": {"Vzz_1e21_V_per_m2": 1.42, "asymmetry": 0.0}}}, "structure": {"cell": {"a": 2.894, "c": 18.708}, "sites": [["Ta", "1a", 0, 0, 0], ["Ta", "2g", 0, 0, 0.2018], ["Ta", "2g", 0, 0, 0.4042], ["Ru", "1d", 0.5, 0.5, 0.5], ["Rh", "2h", 0.5, 0.5, 0.1011], ["Rh", "2h", 0.5, 0.5, 0.3033]], "relaxed_in": "r²SCAN", "starting_structure": "a calculated one from the Alexandria database"}, "ground_state": {"method": "r²SCAN", "program": "dft", "energy_above_hull_meV_per_atom": 58, "magnetic_order": "none"}, "notes_on_the_results": {"notes": ["In 10²¹ V/m², Vzz comes out as +0.3 (asymmetry 0.00) at Rh1. That isn't given as a value, since it changes much with the k-points.", "By Löwdin's projections, Ru's d orbitals hold 7.32 electrons, and dxy + dx²−y² − (dxz + dyz)/2 − dz² is +0.05, with z along the axis of Vzz. These counts move charge from anions to cations, so they compare only between sites with like neighbours, and to about 0.03 electron. A positive imbalance makes Vzz more positive, but uneven p orbitals, which aren't counted, often outweigh it.", "At Ta1, Ta2, Ta3 and Rh2, a coarser mesh of k-points may change the gradient by up to a quarter, or by 0.04 × 10²¹ V/m² where it is small."]}, "run_times": {"this_property": ["r²SCAN single point with electric field gradients, 2 runs (10 atoms): 16 s (1,296 k-points) and 17 s (2,352 k-points) on 16 vCPUs (AMD EPYC).", "r²SCAN single point (10 atoms, 576 k-points): 31 s on 4 vCPUs (AMD EPYC).", "Together these used 11 vCPU-minutes."]}}